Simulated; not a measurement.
{"formula": "Al3BN4", "space_group": "Cm", "property": "Seebeck coefficient against doping and temperature", "of": {"carriers": "electrons"}, "method": {"name": "Boltzmann equation at a constant relaxation time, on HSE06's bands with spin–orbit coupling, as our own script fitted them to its levels and r²SCAN's", "program": "The DFT code and BoltzTraP2 26.3.1"}, "notes": ["BoltzTraP2 interpolated the bands from 476 k-points that symmetry leaves distinct, and misses further points near the edges by about 1 meV.", "Each mass is that of one parabolic band with as many electrons and the same conductivity or Seebeck coefficient.", "The values without an axis are for grains of all orientations side by side. In so low a symmetry the axes are the conductivity's principal ones, which are found anew at each doping and temperature.", "While one sign of carrier conducts, the coefficient depends on how the relaxation time changes with energy, and not on its length. The second set of values has scattering in proportion to the density of states, which in doped crystals missed measurements by more, nearly always falling short, and sometimes had the wrong sign.", "Doping only moves the Fermi level in the static crystal's bands, which is crude at 10²¹ per cm³. Phonon drag and polarons are left out, and whether the crystal can be so doped or so heated isn't calculated.", "The remaining notes are on the crystal's structure and ground state.", "The gap in r²SCAN is typically 20 to 30% too narrow, by our tests."], "caution": "Some of these results are doubtful; see the notes after them.", "values": {"net_doping_per_cm3": [1e+18, 1e+19, 1e+20, 1e+21], "seebeck_coefficient_microvolt_per_K": {"300 K": [-426, -235, -101, -42], "600 K": [-554, -360, -193, -81], "900 K": [-639, -442, -259, -115]}, "seebeck_coefficient_with_scattering_by_density_of_states_microvolt_per_K": {"300 K": [-363, -177, -30, -22], "600 K": [-458, -263, -93, -38], "900 K": [-527, -330, -150, -51]}, "seebeck_coefficient_by_axis_microvolt_per_K": {"best conducting": {"300 K": [-426, -235, -97, -42], "600 K": [-548, -353, -185, -81], "900 K": [-629, -433, -249, -116]}, "second": {"300 K": [-427, -237, -103, -39], "600 K": [-557, -363, -196, -76], "900 K": [-642, -445, -261, -110]}, "third": {"300 K": [-419, -230, -111, -50], "600 K": [-570, -377, -218, -92], "900 K": [-665, -469, -285, -127]}}, "conductivity_over_relaxation_time_1e18_per_ohm_m_s": {"300 K": [0.057, 0.57, 5.2, 43], "600 K": [0.052, 0.52, 4.9, 42], "900 K": [0.048, 0.48, 4.6, 40]}, "conductivity_over_relaxation_time_by_axis_1e18_per_ohm_m_s": {"best conducting": {"300 K": [0.083, 0.83, 7.6, 55], "600 K": [0.074, 0.74, 6.9, 54], "900 K": [0.065, 0.65, 6.2, 52]}, "second": {"300 K": [0.07, 0.7, 6.6, 54], "600 K": [0.065, 0.65, 6.3, 52], "900 K": [0.061, 0.61, 5.9, 50]}, "third": {"300 K": [0.018, 0.18, 1.6, 19], "600 K": [0.017, 0.17, 1.7, 19], "900 K": [0.017, 0.17, 1.7, 18]}}, "fermi_level_above_the_conduction_band_bottom_eV": {"300 K": [-0.06, 0.01, 0.12, 0.34], "600 K": [-0.19, -0.06, 0.08, 0.33], "900 K": [-0.35, -0.17, 0.03, 0.31]}, "conductivity_mass_in_electron_masses": {"300 K": [0.49, 0.5, 0.54, 0.66], "600 K": [0.54, 0.54, 0.57, 0.68], "900 K": [0.59, 0.59, 0.61, 0.7]}, "seebeck_mass_in_electron_masses": {"300 K": [0.59, 0.6, 0.78, 1.4], "600 K": [0.8, 0.82, 0.97, 1.4], "900 K": [1.0, 1.0, 1.1, 1.4]}, "highest_power_factor_over_relaxation_time_1e10_W_per_m_K2_s": {"300 K": 8.7, "600 K": 28, "900 K": 53}, "doping_at_that_power_factor_per_cm3": {"300 K": 4e+20, "600 K": 6e+20, "900 K": 1e+21}, "seebeck_coefficient_at_that_power_factor_microvolt_per_K": {"300 K": -66, "600 K": -101, "900 K": -117}, "with_a_coefficient_of_at_least_100_microvolt_per_K": {"highest_power_factor_over_relaxation_time_1e10_W_per_m_K2_s": {"300 K": 5.4}, "doping_at_that_power_factor_per_cm3": {"300 K": 1e+20}, "seebeck_coefficient_at_that_power_factor_microvolt_per_K": {"300 K": -100}}, "gap_of_these_bands_eV": 5.29}, "structure": {"cell": {"a": 10.835, "b": 2.993, "c": 5.17, "beta": 117.64}, "sites": [["Al", "2a", 0, 0, 0], ["Al", "2a", 0.2391, 0, 0.5791], ["Al", "2a", 0.4838, 0, 0.4781], ["B", "2a", 0.7332, 0, 0.0493], ["N", "2a", 0.0495, 0, 0.3857], ["N", "2a", 0.2869, 0, 0.2625], ["N", "2a", 0.5668, 0, 0.8904], ["N", "2a", 0.7998, 0, 0.8281]], "relaxed_in": "r²SCAN", "starting_structure": "an ordered model of a disordered alloy, made by putting other elements into a structure from the Materials Project or the Crystallography Open Database and relaxing it with the learned potential PET-OMat"}, "ground_state": {"method": "r²SCAN", "program": "dft", "energy_above_hull_meV_per_atom": 259, "magnetic_order": "none"}, "notes_on_the_results": {"notes": ["The bands are r²SCAN's, corrected by a fit to HSE06's own levels at 76 k-points. Near the edges the fit misses a point that is left out of it by about 5 meV, on average.", "The bands have a gap of 5.29 eV, against a gap of 4.51 eV in r²SCAN with spin–orbit coupling.", "Within 0.3 eV of their bottom, the conduction bands have minima at Γ (one valley) and at a point near k = (0, 0.39, 0.5) (2 valleys, 0.15 eV higher). Here k is in the reciprocal axes of the conventional cell. Valleys with a barrier of under 15 meV between them count as one.", "The highest power factor is sought among the dopings of 10¹⁷ to 10²¹ per cm³ that give the coefficient the carriers' own sign, and leave the Fermi level within 0.5 eV of the gap. At 300 K its coefficient is under 100 μV/K in size, so the carriers' own conduction of heat would leave a poor thermoelectric."], "on_the_method": {"known_error": "In our only tests with gaps over 1 eV in r²SCAN, on three oxides and TiCoSb, whose gaps reach 2.2 eV, it fell short of all 14 measured coefficients, typically by a third."}}, "run_times": {"this_property": ["r²SCAN+SOC single point with band energies, 6 runs (8 atoms, 135 k-points): from 7 s (bands at 28 k-points) to 12 s (bands at 223 k-points) on 16 vCPUs (AMD EPYC), summing to 51 s.", "Gaussian-process model of a hybrid's correction to the bands, 3 runs: 2 to 3 s each on 4 vCPUs (AMD EPYC), summing to 7 s.", "HSE06+SOC single point with band energies, 2 runs (8 atoms, 80 k-points, light settings): 37 s (bands at 20 k-points) and 50 s (bands at 28 k-points) on 16 vCPUs (AMD EPYC).", "BoltzTraP2, band interpolation and Boltzmann transport (8 atoms, 14 bands, 476 irreducible k-points): 16 s on 4 vCPUs (AMD EPYC).", "BoltzTraP2, band interpolation and search for valleys (8 atoms, 14 bands, 476 irreducible k-points): 10 s on 4 vCPUs (AMD EPYC).", "Together these used 39 vCPU-minutes."]}}